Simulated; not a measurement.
{"formula": "Rh2IrAl3", "space_group": "P4/mmm", "property": "Mössbauer parameters", "of": {"nucleus": "193Ir"}, "method": {"name": "r²SCAN", "program": "dft", "known_error": "These runs use's own PAW data, which differ from the ground state's."}, "notes": ["Spin–orbit coupling is left out, which can move the gradients at and beside Ir. In our tests it moved some heavy elements' by next to nothing, and Bi's in Bi₂Se₃ by over half."], "values": {"sites": {"Ir": {"isomer_shift_mm_per_s": -0.5, "quadrupole_splitting_mm_per_s": -0.18, "Vzz_1e21_V_per_m2": -1.14, "asymmetry": 0, "Vzz_axis": "along c"}}}, "structure": {"cell": {"a": 2.981, "c": 8.956}, "sites": [["Rh", "2g", 0, 0, 0.3341], ["Ir", "1a", 0, 0, 0], ["Al", "1d", 0.5, 0.5, 0.5], ["Al", "2h", 0.5, 0.5, 0.1689]], "relaxed_in": "r²SCAN", "starting_structure": "a calculated one from the Alexandria database"}, "ground_state": {"method": "r²SCAN", "program": "dft", "energy_above_hull_meV_per_atom": 1, "magnetic_order": "none"}, "notes_on_the_results": {"notes": ["The parameters are for atoms at rest. Velocities are for the γ ray of 73 keV. The splitting has the sign of eQVzz, for the ground level's tabulated quadrupole moment Q of +751 mb (Stone, IAEA, INDC(NDS)-0833, 2021).", "At Ir, a coarser mesh of k-points changes the quadrupole splitting by 0.03 mm/s.", "By Löwdin's projections in the DFT code, Ir's d orbitals hold 8.19 electrons, and dxy + dx²−y² − (dxz + dyz)/2 − dz² is −0.05, with z along the axis of Vzz. These counts move charge from anions to cations, so they compare only between sites with like neighbours, and to about 0.03 electron. A positive imbalance makes Vzz more positive, but uneven p orbitals, which aren't counted, often outweigh it.", "The isomer shift is against Ir metal, from the density at the nucleus by a straight line that is fitted to the measured shifts of 7 sites. So few sites make the known error itself unsure, and five of them are complex ions, which we calculated in salts of our own choice."]}, "run_times": {"this_property": ["r²SCAN single point with electric field gradients (6 atoms, 4,800 k-points): 13 s on 4 vCPUs (Intel Xeon).", "r²SCAN single point with electric field gradients on a coarser k-mesh as a check (6 atoms, 2,250 k-points): 8 s on 4 vCPUs (Intel Xeon).", "r²SCAN single point (6 atoms, 1,152 k-points): 10 s on 4 vCPUs (AMD EPYC).", "Together these used 2.1 vCPU-minutes."]}}